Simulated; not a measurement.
{"defect": "a vacancy of Si", "place": "0.2 Å into the amorphous SiO₂ from interface 1, relaxed Si₀.₂₅Ge₀.₇₅(001) under SiO₂", "stack": "SiO₂ on relaxed Si₀.₂₅Ge₀.₇₅(001)", "series": ["the Si vacancy in a stack of SiO₂ on relaxed Si₀.₂₅Ge₀.₇₅(001), by its depth at interface 1, relaxed Si₀.₂₅Ge₀.₇₅(001) under SiO₂"], "model": "The clean cell has 212 atoms and is 11.2 × 11.2 Å in the plane. It repeats 18 Å of Si₀.₂₅Ge₀.₇₅ and 12 Å of amorphous SiO₂, with no vacuum. In the plane the Si₀.₂₅Ge₀.₇₅ has r²SCAN's lattice constant (a = 5.611 Å). The alloy is ordered, but its atoms that bond to the film's anions are all Si, and those that bear H are Ge. Its band edges are those of a 16-atom cell of another order, which in r²SCAN lay within 0.06 eV (about 10% of the gap) of the mean of six random 64-atom ones. The film is one small, fully bonded network of about 2.2 g/cm³, which stands in for the glass. The channel's atoms with one, two and three bonds to O number 5, 2 and 1 at interface 1, and 4, 3 and 2 at interface 2. The cell has the bonds of a model of SiO₂ on relaxed Si₀.₅Ge₀.₅(001). That is one of 48 networks that were annealed by switching bonds under a model of springs, with four H atoms on chosen sorts of site. The learned potential PET-MAD relaxed the lowest, and r²SCAN chose among eight for a low energy, a clean gap, a small field in the channel and a usual density. The cell was aged until 47 anneals and pushes with PET-MAD proposed nothing that r²SCAN put 0.01 eV lower. r²SCAN then relaxed its atoms and its period. A real interface has many local structures, and this is only one. The alloy's order has two planes of pure Ge and two of half Ge in turn, which a trend with depth will follow.", "method": "Plane-wave PAW DFT in our DFT code, with waves that fade out about a cutoff of 510 eV and end at 561, the one k-point (¼, ¼, ¼) and 0.01 eV of Gaussian smearing. The meta-GGA r²SCAN and the screened hybrid HSE06 each relaxed all the atoms, at a fixed lattice. The learned potential PET-MAD, which knows no charge, relaxed 72 starts near this site and proposed 24 forms. Rough neutral single points, and then the relaxed states' orbitals, suggested which charges could be stable with the Fermi level between about -1.6 and 2.5 eV on HSE06's scale below. No charge past ±4 was tried, nor past ±2 in a cell that differs from the clean one only by an O atom or an added H. r²SCAN relaxed the likeliest forms, and some that were built by rule, with the charge 0, −1, −2 or −4. In each charge that it held, it also relaxed any new form among the lowest two that another learned potential found from those forms and 32 or more distortions. That search had two rounds, whose starts and forms are counted together, repeats included. The second had more and other distortions, and handed up to twice as many forms to r²SCAN. In the end each charge's Gaussian was moved across the layers from the defect's centre, by its fitted dipole over that charge and by 4 Å at most. The dipole was fitted again there, and that correction is the one used unless it gave a lower energy. The forms were then ranked again. HSE06 relaxed the lowest of them and further starts, with the charge 0, −1 or −2. Each charge's lowest state was then solved again, in every functional, with a free spin and a search for lower electronic states. A charge counts only if it stays at the defect. Its periodic images are removed by this study's own solution of Komsa and Pasquarello's model, with a Gaussian charge and a fitted dipole between layers of calculated permittivity, lined up at the far atoms. As a check, HSE06 relaxed each state again in a cell of twice the area, without that search. A layer's band edges are calculated apart, in the same functional on a k-mesh, and lined up by the potential at its inner atoms. They are the bulk material's, and lack a thin layer's confinement, though a monolayer's are those of the lone sheet. A crystal's have r²SCAN's shift from spin–orbit coupling, which nothing else has, and a glass's lie in the tails of its bands. No energy has vibrations or temperature.", "known_errors": "Against 10 measured levels of dangling bonds at Si and SiC under SiO₂, HSE06 was 0.58 eV off on average (28% of the gap). That failed our check, as it did no better between like cases than predicting no change. On Si its +1/0 levels were on average 0.31 eV too low (28%), and its 0/−1 levels 0.13 eV too high (12%). On SiC those of a C adatom over a second-layer C, which may not be the measured centre, were 2.01 eV too high (62%). Against 46 measured levels of main-group defects in bulk crystals, placed in the middle of such stacks' channels, HSE06 gave a value for 43, and was 0.13 eV off on average (7% of the gap). That missed our marks, but beat predicting no change between like cases. Against 24 measured levels of transition metals placed likewise, HSE06 was 0.18 eV off on average (13% of the gap). That passed our check. Against 9 measured levels in insulators, which are less surely assigned, HSE06 gave a value for 7, and was 0.54 eV off on average (8% of the insulator's calculated gap), mostly too low. That missed our marks, but beat predicting no change between like cases. Against 36 measured valence offsets at insulators, HSE06 was 0.73 eV off on average (36% of their size), mostly too low. That missed our marks, but beat predicting no change between like cases. HSE06's isotropic hyperfine couplings were a median of 22% from 9 measured ones. That missed our marks, but beat predicting no change between like cases. This stack's HSE06 barrier for electrons from Si₀.₂₅Ge₀.₇₅ into amorphous SiO₂, as a mean over its interfaces, is 0.81 eV (26%) under one laboratory's measurement. A 4×4 k-mesh moved r²SCAN's formation energies of seven defects by up to 0.03 eV (about 1%) in a stack on Si that is 12 Å wide, and a Si vacancy's by 0.18 eV (about 5%) in one of 11 Å. The search for forms had one round unless the method says two, and it can miss a lower one, above all in a glass. After one round, a harder search put some charge over 0.1 eV lower in r²SCAN in 18 of 70 random defects, by 0.55 eV on average (19% of those formation energies) and up to 1.3. After two, a third round did so in 8 of 50 others, by 0.47 eV on average (23% of those formation energies) and up to 1.0. A state with fewer than two unpaired electrons had our DFT code's light search for lower electronic states, and its standard one lowered none of 180 such states. In 139 defects, VASP's r²SCAN levels on the same structures differed by 0.02 eV on average (0.8% of the first layer's HSE06 gap).", "notes": ["In HSE06's charge −1 and −2 a neighbouring Si has moved into the vacant site and left its own, which makes another defect. So a level between such a charge and another joins two different defects.", "In HSE06 these atoms have left their sites in the clean stack, by up to 2.0 Å: in charge −1 and −2, O179. The energies and levels of such a charge include that rearrangement.", "The defect may have further levels in its own layer's wider gap, since a charge whose orbital lies in the bands of Si₀.₂₅Ge₀.₇₅ can't be kept on it here.", "At a level outside the gap of Si₀.₂₅Ge₀.₇₅, one of the two charges would in time give its carrier to those bands. It stays at the defect here, since this thin cell's gap is wider or its own atoms hold it."], "conventions": "Edges, levels and orbitals count from each functional's own valence edge of Si₀.₂₅Ge₀.₇₅, where that layer comes nearest to the defect. A formation energy has the Fermi level there, and exchanges atoms with Si. A solid element has its r²SCAN structure, a dense k-mesh, and no spin unless it's Cr, Mn, Fe, Co or Ni. Atoms keep their numbers in the clean stack. The near atoms' places count from the defect's centre, with z across the layers. Each is at its periodic image nearest that, so a bond may cross the cell's edge. An IAO charge is an atom's charge in our DFT code's intrinsic atomic orbitals. A distortion includes any shift of whole layers against each other, which so small a cell can exaggerate.", "the_site_in_the_clean_stack_in_HSE06": {"atoms": [{"atom": "Si128", "bonds_angstrom": ["O 1.618", "O 1.644", "Si 2.337", "Si 2.372"], "bond_angles_degrees": [100.4, 106.0, 107.3, 109.8, 115.0, 117.5], "iao_charge": 0.97}], "distances_between_its_neighbours_angstrom": [2.6, 3.12, 3.21, 3.28, 3.39, 4.02]}, "band_edges_eV": {"HSE06": {"Si₀.₂₅Ge₀.₇₅": {"valence": 0.0, "conduction": 0.83}, "amorphous SiO₂": {"valence": -4.35, "conduction": 3.12}}, "HISS": {"Si₀.₂₅Ge₀.₇₅": {"valence": 0.0, "conduction": 1.11}, "amorphous SiO₂": {"valence": -4.92, "conduction": 3.62}}, "TASK": {"Si₀.₂₅Ge₀.₇₅": {"valence": 0.0, "conduction": 0.82}, "amorphous SiO₂": {"valence": -4.1, "conduction": 4.4}}, "r²SCAN": {"Si₀.₂₅Ge₀.₇₅": {"valence": 0.0, "conduction": 0.48}, "amorphous SiO₂": {"valence": -3.72, "conduction": 2.64}}, "G₀W₀ from HSE06, in the bulk crystal, on HSE06's scale, with no like correction to the defect's levels": {"known_error": "G₀W₀'s edges aren't shown to be better than the hybrids'. It has no vertex terms or vibrations, its gap of Si is 1.41 eV, or 26% over the 1.12 measured at room temperature, and a start from r²SCAN made seven crystals' gaps 6 to 15% narrower.", "Si₀.₂₅Ge₀.₇₅": {"valence": -0.53, "conduction": 0.48}}}, "lowest held charges as the Fermi level rises through the gap of Si₀.₂₅Ge₀.₇₅": {"HSE06": ["0"], "HISS": ["0", "−1", "−2"], "TASK": ["0"], "r²SCAN": ["0"]}, "charge_transition_levels": [{"charges": "0/−1", "eV": {"HSE06": 1.02, "HISS": 0.99, "TASK": 1.13, "r²SCAN": 0.8}, "against Si₀.₂₅Ge₀.₇₅": {"over the conduction edge": ["HSE06", "TASK", "r²SCAN"], "in the gap": ["HISS"]}, "in_HSE06": {"both_charges_can_be_the_lowest": false, "mass_weighted_distortion_angstrom_root_u": 23.2, "note": "The two charges differ in their bonds, so the distortion and any relaxation energy include that rebonding, which may have a barrier.", "from the edges of Si₀.₂₅Ge₀.₇₅, eV": {"over_valence": 1.02, "under_conduction": -0.19}, "from the edges of amorphous SiO₂, eV": {"over_valence": 5.38, "under_conduction": 2.1}, "at the fixed atoms of charge −1": {"vertical_level_eV": 0.02, "relaxation_energy_eV": 1.0}, "eV in a cell of twice the area": 0.91}}, {"charges": "0/−2", "eV": {"HSE06": 0.85, "HISS": 1.0, "TASK": 0.9, "r²SCAN": 0.63}, "against Si₀.₂₅Ge₀.₇₅": {"over the conduction edge": ["HSE06", "TASK", "r²SCAN"], "in the gap": ["HISS"]}, "in_HSE06": {"both_charges_can_be_the_lowest": true, "mass_weighted_distortion_angstrom_root_u": 23.2, "note": "The two charges differ in their bonds, so the distortion and any relaxation energy include that rebonding, which may have a barrier.", "from the edges of Si₀.₂₅Ge₀.₇₅, eV": {"over_valence": 0.85, "under_conduction": -0.02}, "from the edges of amorphous SiO₂, eV": {"over_valence": 5.2, "under_conduction": 2.27}, "eV in a cell of twice the area": 0.88}}, {"charges": "−1/−2", "eV": {"HSE06": 0.67, "HISS": 1.01, "TASK": 0.66, "r²SCAN": 0.46}, "against Si₀.₂₅Ge₀.₇₅": {"in the gap": ["HSE06", "HISS", "TASK", "r²SCAN"]}, "in_HSE06": {"both_charges_can_be_the_lowest": false, "mass_weighted_distortion_angstrom_root_u": 3.0, "from the edges of Si₀.₂₅Ge₀.₇₅, eV": {"over_valence": 0.67, "under_conduction": 0.16}, "from the edges of amorphous SiO₂, eV": {"over_valence": 5.02, "under_conduction": 2.45}, "at the fixed atoms of charge −1": {"vertical_level_eV": 0.9, "relaxation_energy_eV": 0.23}, "at the fixed atoms of charge −2": {"vertical_level_eV": 0.51, "relaxation_energy_eV": 0.16}, "eV in a cell of twice the area": 0.84}}], "U = E(q+1) + E(q−1) − 2E(q), in eV, by q": {"−1": {"HSE06": -0.35, "HISS": 0.02, "TASK": -0.48, "r²SCAN": -0.33}}, "charge_states": [{"charge": "0", "formation_energy_eV": {"HSE06": 1.77, "HISS": 2.21, "r²SCAN": 1.72}, "in_HSE06": {"net_spin_moment_mu_B": 0, "atoms": [{"atom": "O179", "bonds_angstrom": {"Si119": 1.656, "Si101": 1.67}, "bond_angles_degrees": [158.8], "iao_charge": -0.89, "iao_charge_in_the_clean_stack": -0.92}, {"atom": "O183", "bonds_angstrom": {"Si117": 1.652, "Si98": 1.689}, "bond_angles_degrees": [127.5], "iao_charge": -0.9, "iao_charge_in_the_clean_stack": -0.92}, {"atom": "Si101", "bonds_angstrom": {"O212": 1.636, "O179": 1.67, "Si94": 2.378, "Ge93": 2.684}, "bond_angles_degrees": [97.1, 99.8, 107.2, 108.4, 116.9, 124.5], "iao_charge": 1.09, "iao_charge_in_the_clean_stack": 0.53}, {"atom": "Si98", "bonds_angstrom": {"O189": 1.643, "O183": 1.689, "Si90": 2.324, "Ge95": 2.694}, "bond_angles_degrees": [101.0, 101.5, 102.8, 104.9, 111.5, 134.5], "iao_charge": 1.04, "iao_charge_in_the_clean_stack": 0.51}], "distances_across_the_defect_angstrom": {"O179–Si101": 1.67, "O183–Si98": 1.69, "O179–O183": 2.72, "O183–Si101": 3.41, "O179–Si98": 3.45, "Si101–Si98": 4.0}, "new_bonds_angstrom": {"Si98–O183": 1.69, "Si101–O179": 1.67}, "largest_move_of_a_host_atom_angstrom": {"within 5 Å": 1.16, "beyond": 0.54}, "included_correction_for_periodic_images_eV": 0.0, "near_atoms_angstrom": {"O179": [1.12, 0.29, 0.67], "O183": [-1.55, 0.04, 0.22], "Si101": [1.69, -0.65, -0.59], "Si98": [-1.8, 1.29, -0.89], "Si119": [1.16, 1.27, 2.01], "Si117": [-2.68, -0.71, 1.16], "Ge93": [0.16, -2.23, -2.12], "O193": [-0.1, 2.32, 2.16], "O212": [2.93, -1.54, 0.0], "O165": [-2.07, -1.62, 2.35], "O171": [1.15, 0.42, 3.38], "O189": [-2.83, 2.25, -0.06], "Si94": [2.81, 0.48, -2.36], "Ge95": [-0.19, 3.07, -2.12], "O150": [2.56, 2.08, 1.89], "Si90": [-2.87, 0.17, -2.62], "O195": [-3.72, -1.5, 0.21]}}, "change of HSE06's formation energy in a cell of twice the area, eV": 0.07, "higher_forms_without_the_electronic_search": {"r²SCAN": [{"eV_higher": 0.34, "net_spin_moment_mu_B": 0, "new_bonds_angstrom": {"Si98–O179": 1.67, "Si98–O183": 1.68, "Si101–O179": 1.66, "Si119–O159": 1.8}, "broken_bonds_angstrom": {"Ge95–Si98": 3.14, "Si119–O179": 4.17}}, {"eV_higher": 0.75, "net_spin_moment_mu_B": 0, "new_bonds_angstrom": {"Si98–O179": 1.69, "Si98–O183": 1.68}, "broken_bonds_angstrom": {"Ge95–Si98": 2.99}}, {"eV_higher": 0.97, "net_spin_moment_mu_B": 0, "new_bonds_angstrom": {"Si98–Si119": 2.34, "Si98–O179": 1.62, "Si98–O183": 1.63, "Si101–O179": 1.65}, "broken_bonds_angstrom": {"Si90–Si98": 3.82, "Ge95–Si98": 3.91, "Si119–O179": 3.17}}]}}, {"charge": "−1", "formation_energy_eV": {"HSE06": 2.79, "HISS": 3.2, "r²SCAN": 2.52}, "in_HSE06": {"net_spin_moment_mu_B": 1, "atoms": [{"atom": "O179", "bonds_angstrom": {"Si98": 1.615, "Si101": 1.649}, "bond_angles_degrees": [145.1], "iao_charge": -0.9, "iao_charge_in_the_clean_stack": -0.92}, {"atom": "O183", "bonds_angstrom": {"Si117": 1.621, "Si98": 1.628}, "bond_angles_degrees": [130.2], "iao_charge": -0.92, "iao_charge_in_the_clean_stack": -0.92}, {"atom": "Si101", "bonds_angstrom": {"O179": 1.649, "O212": 1.655, "Si94": 2.319, "Ge93": 2.438}, "bond_angles_degrees": [102.0, 105.7, 106.9, 110.8, 111.2, 119.0], "iao_charge": 1.05, "iao_charge_in_the_clean_stack": 0.53}, {"atom": "Si98", "bonds_angstrom": {"O179": 1.615, "O183": 1.628, "O189": 1.66, "Si119": 2.338}, "bond_angles_degrees": [102.0, 103.2, 104.3, 104.3, 121.6, 123.0], "iao_charge": 1.36, "iao_charge_in_the_clean_stack": 0.51}, {"atom": "Si90", "bonds_angstrom": {"Si97": 2.377, "Ge82": 2.393, "Ge81": 2.433}, "bond_angles_degrees": [94.9, 111.3, 126.7], "iao_charge": -0.04, "iao_charge_in_the_clean_stack": -0.08}, {"atom": "Ge95", "bonds_angstrom": {"Ge84": 2.47, "Si103": 2.492, "Ge85": 2.553}, "bond_angles_degrees": [97.2, 101.1, 101.8], "iao_charge": -0.26, "iao_charge_in_the_clean_stack": -0.13}, {"atom": "Si119", "bonds_angstrom": {"O171": 1.627, "O150": 1.629, "O193": 1.629, "Si98": 2.338}, "bond_angles_degrees": [102.6, 108.1, 109.2, 110.8, 111.0, 115.0], "iao_charge": 1.39, "iao_charge_in_the_clean_stack": 1.84}], "distances_across_the_defect_angstrom": {"O179–Si98": 1.61, "O183–Si98": 1.63, "O179–Si101": 1.65, "O179–O183": 2.56, "Si101–Si98": 3.11, "O183–Si101": 3.52}, "new_bonds_angstrom": {"Si98–Si119": 2.34, "Si98–O179": 1.61, "Si98–O183": 1.63, "Si101–O179": 1.65}, "broken_bonds_angstrom": {"Si90–Si98": 3.89, "Ge95–Si98": 3.74, "Si119–O179": 3.15}, "largest_move_of_a_host_atom_angstrom": {"within 5 Å": 2.22, "beyond": 0.61}, "hirshfeld_spins": {"Si90": 0.53}, "hyperfine_couplings_MHz": [{"atom": "Si90", "isotope": "Si-29", "isotropic": -275.4, "principal_values": [-406.2, -211.5, -208.5]}, {"atom": "Ge74", "isotope": "Ge-73", "isotropic": -22.9, "principal_values": [-26.9, -21.1, -20.7]}, {"atom": "Ge73", "isotope": "Ge-73", "isotropic": -20.2, "principal_values": [-24.1, -18.6, -18.0]}, {"atom": "Si97", "isotope": "Si-29", "isotropic": 6.4, "principal_values": [-4.9, 11.1, 13.0]}], "localised_orbitals": [{"eV": 1.06, "spin": "down", "filling": 0.0, "share_on_the_near_atoms": 0.44, "largest_shares": {"Si90": 0.36, "Si97": 0.06}}], "included_correction_for_periodic_images_eV": 0.02, "near_atoms_angstrom": {"Si98": [-0.41, 0.56, 0.56], "O179": [0.63, 0.24, -0.63], "O183": [-1.23, -0.84, 0.76], "Si101": [1.64, -0.89, -1.28], "O189": [-1.65, 1.65, 0.36], "Si119": [0.9, 1.52, 2.24], "O212": [2.67, -1.5, -0.14], "Si117": [-2.73, -1.1, 1.31], "O150": [2.37, 1.92, 1.67], "Ge93": [0.2, -2.42, -2.52], "Si90": [-2.72, 0.17, -2.55], "Ge95": [-0.08, 3.11, -2.15], "O171": [1.07, 0.62, 3.58], "O193": [0.05, 2.86, 2.63], "Si94": [2.93, 0.38, -2.73], "O165": [-2.44, -1.84, 2.7], "O195": [-3.67, -1.83, 0.23], "Si97": [-3.49, -1.77, -1.43], "Ge82": [-1.2, -1.0, -3.98], "Ge85": [1.44, 1.93, -3.83], "Si103": [1.52, 4.74, -1.13], "Ge81": [-4.06, 1.76, -3.81], "Ge84": [-1.28, 4.53, -3.77]}}, "change of HSE06's formation energy in a cell of twice the area, eV": -0.04, "higher_forms_without_the_electronic_search": {"HSE06": [{"eV_higher": 0.04, "net_spin_moment_mu_B": 1, "new_bonds_angstrom": {"Si98–O179": 1.68, "Si98–O183": 1.68}, "broken_bonds_angstrom": {"Ge95–Si98": 2.94}}], "r²SCAN": [{"eV_higher": 0.04, "net_spin_moment_mu_B": 1, "new_bonds_angstrom": {"Si98–O183": 1.72, "Si101–O179": 1.68}, "broken_bonds_angstrom": {"Ge95–Si98": 2.83}}, {"eV_higher": 0.34, "net_spin_moment_mu_B": 1, "new_bonds_angstrom": {"Si98–O179": 1.68, "Si98–O183": 1.69}, "broken_bonds_angstrom": {"Ge95–Si98": 2.98}}, {"eV_higher": 0.42, "net_spin_moment_mu_B": 1, "new_bonds_angstrom": {"Si98–O179": 1.66, "Si98–O183": 1.67, "Si101–O179": 1.66}, "broken_bonds_angstrom": {"Ge95–Si98": 3.14, "Si119–O179": 3.24}}]}}, {"charge": "−2", "formation_energy_eV": {"HSE06": 3.46, "HISS": 4.2, "r²SCAN": 2.98}, "in_HSE06": {"net_spin_moment_mu_B": 0, "atoms": [{"atom": "O179", "bonds_angstrom": {"Si98": 1.614, "Si101": 1.65}, "bond_angles_degrees": [145.4], "iao_charge": -0.9, "iao_charge_in_the_clean_stack": -0.92}, {"atom": "O183", "bonds_angstrom": {"Si117": 1.621, "Si98": 1.624}, "bond_angles_degrees": [130.9], "iao_charge": -0.92, "iao_charge_in_the_clean_stack": -0.92}, {"atom": "Si101", "bonds_angstrom": {"O179": 1.65, "O212": 1.659, "Si94": 2.318, "Ge93": 2.441}, "bond_angles_degrees": [101.8, 106.8, 107.0, 110.0, 110.6, 119.2], "iao_charge": 1.04, "iao_charge_in_the_clean_stack": 0.53}, {"atom": "Si98", "bonds_angstrom": {"O179": 1.614, "O183": 1.624, "O189": 1.657, "Si119": 2.331}, "bond_angles_degrees": [100.3, 103.2, 103.6, 104.8, 122.0, 124.8], "iao_charge": 1.36, "iao_charge_in_the_clean_stack": 0.51}, {"atom": "Si90", "bonds_angstrom": {"Si97": 2.377, "Ge82": 2.407, "Ge81": 2.443}, "bond_angles_degrees": [88.2, 104.0, 114.5], "iao_charge": -0.26, "iao_charge_in_the_clean_stack": -0.08}, {"atom": "Ge95", "bonds_angstrom": {"Ge84": 2.477, "Si103": 2.502, "Ge85": 2.56}, "bond_angles_degrees": [96.6, 101.2, 101.6], "iao_charge": -0.23, "iao_charge_in_the_clean_stack": -0.13}, {"atom": "Si119", "bonds_angstrom": {"O150": 1.627, "O193": 1.633, "O171": 1.635, "Si98": 2.331}, "bond_angles_degrees": [102.5, 106.9, 108.5, 111.1, 111.8, 115.8], "iao_charge": 1.38, "iao_charge_in_the_clean_stack": 1.84}], "distances_across_the_defect_angstrom": {"O179–Si98": 1.61, "O183–Si98": 1.62, "O179–Si101": 1.65, "O179–O183": 2.57, "Si101–Si98": 3.12, "O183–Si101": 3.52}, "new_bonds_angstrom": {"Si98–Si119": 2.33, "Si98–O179": 1.61, "Si98–O183": 1.62, "Si101–O179": 1.65}, "broken_bonds_angstrom": {"Si90–Si98": 3.63, "Ge95–Si98": 3.71, "Si119–O179": 3.13}, "largest_move_of_a_host_atom_angstrom": {"within 5 Å": 2.22, "beyond": 0.58}, "localised_orbitals": [{"eV": 0.55, "spin": "both", "filling": 1.0, "share_on_the_near_atoms": 0.4, "largest_shares": {"Si90": 0.23, "Ge95": 0.13, "Si97": 0.06, "Si103": 0.06}}], "included_correction_for_periodic_images_eV": 0.08, "near_atoms_angstrom": {"Si98": [-0.39, 0.58, 0.57], "O179": [0.67, 0.26, -0.61], "O183": [-1.19, -0.81, 0.79], "Si101": [1.64, -0.89, -1.29], "O189": [-1.6, 1.71, 0.47], "Si119": [0.93, 1.52, 2.25], "O212": [2.68, -1.51, -0.15], "Si117": [-2.71, -1.09, 1.28], "Si90": [-2.52, 0.36, -2.36], "Ge93": [0.19, -2.41, -2.53], "O150": [2.4, 1.95, 1.69], "Ge95": [-0.08, 3.1, -2.13], "O171": [1.12, 0.62, 3.59], "O193": [0.06, 2.84, 2.68], "Si94": [2.93, 0.38, -2.74], "O195": [-3.65, -1.76, 0.17], "O165": [-2.45, -1.88, 2.64], "Si97": [-3.46, -1.65, -1.52], "Ge82": [-1.27, -0.97, -3.93], "Ge85": [1.42, 1.91, -3.83], "Si103": [1.52, 4.75, -1.14], "Ge81": [-4.02, 1.67, -3.77], "Ge84": [-1.3, 4.51, -3.76]}}, "change of HSE06's formation energy in a cell of twice the area, eV": 0.13, "higher_forms_without_the_electronic_search": {"r²SCAN": [{"eV_higher": 0.14, "net_spin_moment_mu_B": 0, "new_bonds_angstrom": {"Si98–Si117": 2.34, "Si98–O179": 1.65, "Si98–O183": 1.62, "Si101–O183": 1.65}, "broken_bonds_angstrom": {"Si90–Si98": 3.38, "Ge95–Si98": 3.94, "Si117–O183": 3.63}}, {"eV_higher": 0.32, "net_spin_moment_mu_B": 0, "new_bonds_angstrom": {"Si98–O179": 1.67, "Si98–O183": 1.69}, "broken_bonds_angstrom": {"Ge95–Si98": 2.91}}, {"eV_higher": 0.37, "net_spin_moment_mu_B": 0, "new_bonds_angstrom": {"Si98–O183": 1.72, "Si101–O179": 1.72}, "broken_bonds_angstrom": {"Ge93–Si101": 2.76, "Ge95–Si98": 3.02}}, {"eV_higher": 0.63, "net_spin_moment_mu_B": 0, "new_bonds_angstrom": {"Si98–O179": 1.69, "Si98–O183": 1.69}, "broken_bonds_angstrom": {"Ge95–Si98": 2.94}}]}}], "to_add_to_HSE06's_formation_energies_eV": {"with Si from amorphous SiO₂ that is in equilibrium with the element O": -8.58}, "charges_tried_and_not_held": {"r²SCAN": {"−4": "an electron lay in the stack's own empty states, wholly or in part"}}, "agreement_of_the_functionals": {"formation_energies_of_one_sign": "3 of 3"}, "run_times": ["r²SCAN relaxation in our DFT code (212 atoms): 55 s on 16 vCPUs (AMD EPYC).", "search of the defect's forms with the learned potential PET-MAD, 2 runs (211 atoms): 232 to 260 s each on 16 vCPUs (AMD EPYC, Intel Xeon).", "r²SCAN single point with a search for lower states in our DFT code (212 atoms): 140 s on 16 vCPUs (AMD EPYC).", "r²SCAN rough single points on the proposed forms in our DFT code, 6 runs (211 atoms): 95 to 199 s each on 16 vCPUs (AMD EPYC, AMD EPYC 9755, Intel Xeon 6975P-C, Intel Xeon Platinum 8488C).", "r²SCAN relaxation in our DFT code, 30 runs (211 to 212 atoms): 12 to 32 s each on one H100.", "relaxations with a learned potential, and not DFT, 6 runs (211 atoms): 6 to 17 s each on one shared H100.", "r²SCAN single point with a search for lower states in our DFT code, 3 runs (211 atoms): 12 to 17 s each on one H100.", "HSE06 relaxation in our DFT code (212 atoms): 328 s on 16 vCPUs (AMD EPYC).", "HSE06 single point with a search for lower states in our DFT code (212 atoms): 38 s on one H200.", "HSE06 relaxation in our DFT code, 8 runs (211 to 423 atoms): 19 to 88 s each on one H100.", "HSE06 single point with a search for lower states in our DFT code, 6 runs (211 atoms): 37 to 53 s each on one H100.", "HISS single point with a search for lower states in our DFT code, 4 runs (211 to 212 atoms): 52 to 64 s each on one H100.", "TASK single point with a search for lower states in our DFT code, 3 runs (211 atoms): 15 to 22 s each on one H100.", "TASK single point with a search for lower states in our DFT code (212 atoms): 139 s on 16 vCPUs (AMD EPYC).", "HSE06 relaxation in our DFT code (424 atoms): 44 s on one H200."]}